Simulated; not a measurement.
{"material": "amorphous B₇₀Al₃₀ oxynitride with 32% N", "nominal_atomic_percent": {"Al": 13.08, "B": 30.53, "N": 18.05, "O": 38.35}, "how_its_cells_were_made": "The learned potential PET-MAD-S 1.6 cooled 6 melts of about 102 atoms (starting temperature 3200 to 3700 K) at 89 to 100 K/ps, with its pressure corrected to DFT's, to 45% of their starting temperature, and then to 300 K in a few ps. VASP, in r²SCAN+rVV10 without spin, then relaxed each glass's atoms and volume at 0 K. Springs kept the hot anions from pairing. So fast a quench leaves more disorder than a real glass has, and the composition may really crystallise or unmix.", "caution": "Some of these results are doubtful; see the notes after them.", "cells": 6, "density": {"method": "The volume that VASP's r²SCAN+rVV10 gave after the learned potential's quench.", "known_error": "It was 4% from the measured density (root mean square) in 45 oxide glasses and dense films.", "g_per_cm3": 2.33}, "thermal_conductivity": {"method": "Calculated by the harmonic theory of Allen and Feldman, in r²SCAN+rVV10 without spin, by our plane-wave PAW DFT code. That relaxed each cell's atoms again at its volume, to 0.003 eV/Å, and found its force constants by perturbation theory, at 500 eV and Γ. They were interpolated to 4×4×4 wavevectors, with the long-ranged forces of the Born charges. A mode's diffusivity sums its couplings to the others by the heat flux, and we gave that sum's delta function a Gaussian's standard deviation of 2 meV, which is four spacings of the lower half of the modes. The modes have Bose–Einstein statistics, and the structure is frozen at every temperature. Anharmonicity, the long free paths of sound waves, any electrons' heat and a film's interfaces are left out.", "known_error": "It usually reads low, and it failed its check on films. For about 55 bulk oxide glasses at room temperature, it gave a median 0.8 of the measured value, and 0.65 to 1.1 for eight in ten. About a quarter of those were measured as diffusivities, which we multiplied by our own heat capacities. For 19 oxide and nitride films the median was 0.8 too, but that range was 0.5 to 1.6, and it predicted the changes between one laboratory's films no better than assuming none. In–Zn and In–Ga–Zn oxides read 0.45 to 0.75, and no oxide of Hf or Zr could be checked. Other temperatures are nearly unchecked, and the cold values can be much lower still, as Si₃N₄'s was at 100 K.", "numerical_tests": "In tests on three to fourteen oxide cells each, other k-points, a higher cutoff or HSE06 moved the value at 300 K by under 2%. Twice the atoms moved Al₂O₃'s by 2%, and SiO₂'s by −1 ± 8%. VASP's force constants, with our own sum, agreed within 3% in two cells.", "at_300_k_w_per_m_k": 0.878, "its_standard_error_over_the_cells": 0.04, "by_cell_at_300_k_w_per_m_k": {"1": 0.923, "2": 0.861, "3": 0.984, "4": 0.718, "5": 0.834, "6": 0.947}, "thermal_diffusivity_at_300_k_mm2_per_s": 0.448, "by_temperature_w_per_m_k": {"100 K": 0.369, "150 K": 0.544, "200 K": 0.682, "250 K": 0.791, "300 K": 0.878, "400 K": 1.01, "500 K": 1.1, "600 K": 1.16}}, "minimum_thermal_conductivity": {"method": "Cahill and Pohl's formula, for comparison, with the speeds of sound from Voigt's averages of VASP's r²SCAN+rVV10 elastic constants. For those a learned potential proposed how the ions follow a strain.", "known_error": "For about 75 oxides and nitrides, the value at 300 K was a median 1.0 times the measured one, and 0.7 to 1.6 for eight in ten. Such cells' Young's moduli average about a fifth under the measured ones, so the speeds are probably a tenth low.", "longitudinal_and_transverse_speeds_km_per_s": [6.88, 3.9], "at_300_k_w_per_m_k": 1.3, "at_high_temperature_w_per_m_k": 1.6}, "thermodynamics": {"method": "Our harmonic sums over the same r²SCAN+rVV10 modes of our DFT code, at constant volume.", "known_error": "They weren't checked against measurements. They leave out anharmonicity, expansion, the glass transition and the configurational entropy.", "heat_capacity_j_per_g_k": {"100 K": 0.262, "150 K": 0.429, "200 K": 0.583, "250 K": 0.721, "300 K": 0.841, "400 K": 1.03, "500 K": 1.17, "600 K": 1.27}, "vibrational_entropy_at_300_k_j_per_k_and_mole_of_atoms": 11.3, "zero_point_energy_mev_per_atom": 123.0}, "vibrations": {"method": "Our sums over the same harmonic r²SCAN+rVV10 modes and Allen–Feldman diffusivities of our DFT code, with the cells pooled. A participation ratio is 1 where all atoms share a mode's energy equally.", "known_error": "They weren't checked against measurements. In four cells of various glasses, VASP's wavenumbers agreed within about 5 cm⁻¹ (root mean square). So small a cell describes the lowest band poorly, and overstates a localised mode's participation ratio.", "columns": ["per cent of the modes", "their mean diffusivity in mm²/s", "per cent of the conductivity at 300 K", "their mean participation ratio at Γ", "per cent of the infrared intensity at Γ, by the Born charges of every cell"], "by_wavenumber_per_cm": {"0 to 100": [3.5, 0.863, 12.8, 0.31, 0.1], "100 to 200": [9.9, 0.594, 23.9, 0.37, 0.5], "200 to 300": [10.2, 0.513, 20.0, 0.39, 1.2], "300 to 400": [9.1, 0.457, 14.2, 0.38, 2.3], "400 to 500": [8.1, 0.382, 9.2, 0.39, 3.4], "500 to 600": [8.3, 0.32, 6.6, 0.41, 3.6], "600 to 700": [10.7, 0.273, 5.9, 0.34, 6.2], "700 to 800": [8.6, 0.256, 3.6, 0.34, 7.2], "800 to 900": [4.7, 0.215, 1.3, 0.23, 4.1], "900 to 1000": [4.5, 0.197, 0.8, 0.22, 5.1], "1000 to 1100": [3.2, 0.182, 0.4, 0.19, 5.3], "1100 to 1200": [3.4, 0.16, 0.3, 0.14, 11.4], "1200 to 1300": [5.2, 0.223, 0.4, 0.18, 16.2], "1300 to 1400": [4.6, 0.281, 0.4, 0.19, 17.9], "1400 to 1500": [3.9, 0.325, 0.3, 0.17, 10.8], "1500 to 1600": [1.8, 0.247, 0.1, 0.11, 3.3], "1600 to 1700": [0.1, 0.071, 0.0, 0.02, 0.1], "1700 to 1800": [0.1, 0.059, 0.0, 0.02, 0.5], "1800 to 1900": [0.1, 0.038, 0.0, 0.02, 0.3], "1900 to 2000": [0.1, 0.047, 0.0, 0.02, 0.5]}}, "dielectric_response": {"method": "Perturbation theory in r²SCAN+rVV10 by our DFT code, on a shifted 2×2×2 mesh, with the ions' part from the harmonic modes at Γ. One soft mode can dominate that part in a cell, so these are medians over every cell.", "known_error": "These weren't themselves checked against measurements. In 356 oxide cells both constants were a median 2% above those of a method in VASP, whose static constant erred by about 25% against measured oxides. That one was 1.6 to 1.8 times too high for five of nine films with much La or Zr, and only 0.4 to 0.6 of the four highest measured constants, those of Nb₂O₅, SrTa₂O₆, LaLuO₃ and a bismuth borate.", "electronic_dielectric_constant": 2.82, "static_dielectric_constant": 5.64, "mean_born_charges_e": {"Al": 2.77, "B": 2.11, "N": -1.96, "O": -1.71}}, "notes_on_the_results": {"caution": ["In these cells, as last relaxed in r²SCAN+rVV10 by our DFT code, boron has only two neighbours within 2 Å at 5 of 186 sites. The learned potential's fast quench often leaves such atoms, which a real glass needn't have. In r²SCAN+rVV10, cells with them typically have a harmonic mode at 1,800 to 2,100 cm⁻¹, which cells without them lack."]}, "run_times": ["r²SCAN+rVV10 relaxation, perturbation theory with a field and Allen–Feldman sums in our DFT code, 6 runs (101 to 103 atoms): 294 to 579 s each on 16 vCPUs (AMD EPYC)."]}